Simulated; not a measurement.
{"formula": "UNiC2", "space_group": "P4/nmm", "property": "optical response and colour of a metal", "method": {"name": "r²SCAN", "program": "dft", "known_error": "In our tests on 21 metals, its reflectance near 633 nm missed the measured one by 4 percentage points in the median, but by 19 to 28 in copper, TiN and AuAl₂, and in an earlier test by 38 in VN."}, "notes": ["The spectrum is that of independent particles, without local fields or spin–orbit coupling. The free electrons' damping isn't calculated, but taken as 0.1 eV. The transitions between bands are smeared by 0.1 eV, and their lifetimes, which would smooth peaks and dips, are left out.", "A reflectance is a flat surface's at normal incidence, and the colour is that of its mirror reflection in daylight. They and ε are means over polarisations. The film is free-standing and has that mean ε, and the sunlight is AM1.5G. The sphere is far smaller than the wavelength, and a value for a range is a mean over photon energy.", "These are the figures of the magnetic order that is given, and can change much with that order. The plasma energy and colour can be far off if the moments are false. Correlation, which makes the electrons of a narrow f band heavier, is left out, so the real plasma energies are probably lower. r²SCAN misplaces the f levels of uranium, so the transitions from or to them are unreliable.", "The lowest plasmon is taken as the first energy at which ε₁ rises through zero with an ε₂ under 2, or under 5 if that zero is sharp. The strongest peak of energy loss can lie far higher. Over 8 eV ε₁ often grazes zero, so the plasmon can be many eV wide, and another zero could have counted. Its energy hasn't been tested against measurement.", "The remaining notes are on the crystal's structure and ground state.", "A partly filled 5f shell has several states in r²SCAN, and a calculation can end in one that is up to 0.1 eV per atom above the lowest, with another gap and another ranking of the magnetic orders. In our tests, r²SCAN's volumes for metals with moments on uranium ran from 4% too small to 7% too large. In our tests against measurement, r²SCAN bound uranium's carbides too weakly, by 0.05 to 0.3 eV per atom, and most where they have least carbon.", "DFT can miss strong correlation in the 5f bands of uranium, so the real states at the Fermi level may be quite different.", "r²SCAN can give a metal moments that are too large, or that the real one lacks, and can choose the wrong order."], "caution": "The crystal's structure or ground state is in some doubt; see the notes after the results.", "values": {"unscreened_plasma_energy_of_free_electrons_eV": 1.87, "least_unscreened_plasma_energy_over_polarisations_eV": 1.34, "polarisation_of_plasmon_and_onset": "across c", "lowest_plasmon_eV": 17.76, "interband_onset_eV": null, "reflectance_percent": {"450 nm": 48, "550 nm": 49, "633 nm": 53, "650 nm": 54}, "permittivity_at_633_nm": {"ε1": 3.2, "ε2": 21}, "interband_ε2": {"0.5 eV": 34, "0.75 eV": 41, "1 eV": 35, "1.25 eV": 32, "1.5 eV": 28, "2 eV": 21, "3 eV": 15, "5 eV": 6.0}, "colour_CIELAB": {"L*": 76, "a*": 4, "b*": 2, "C*": 4}, "sunlight_absorbed_by_an_opaque_piece_percent": 47, "daylight_through_a_10_nm_film_percent": 25, "width_of_hyperbolic_range_eV": 0.0, "absorption_of_a_small_sphere_in_water_um2_per_um3": {"400 to 700 nm": 14, "700 to 1350 nm": 4.1}, "mean_interband_ε2_from_800_to_2500_nm": 35}, "structure": {"origin_choice": 2, "cell": {"a": 3.495, "c": 7.361}, "sites": [["U", "2c", 0.25, 0.25, 0.3208], ["Ni", "2a", 0.75, 0.25, 0], ["C", "2c", 0.25, 0.25, 0.6398], ["C", "2c", 0.25, 0.25, 0.8364]], "relaxed_in": "r²SCAN", "starting_structure": "a calculated one from the Materials Project"}, "ground_state": {"method": "r²SCAN", "program": "dft", "energy_above_hull_meV_per_atom": 20, "magnetic_order": "ferromagnetic"}, "notes_on_the_results": {"notes": ["The free electrons' plasma energy is 1.87 eV (2.1 across c and 1.3 along c). The plasmon is given for light polarised across c, where the crystal conducts best. That polarisation's ε₁ first rises through zero at 0.30 eV, but with an ε₂ of 48 that is too damped to count as a plasmon. The lowest zero that is sharp, or has little loss, is the plasmon at 17.76 eV.", "Up to 8 eV, the mean ε₂ of the transitions between bands has local peaks of 42 at 0.7 eV and 7.5 at 6.4 eV. For light polarised across c, the ε₂ of the transitions between bands is already over 1 at 0.3 eV, the lowest energy that is looked at, so no onset is given. A clear window, in which it stays under 1 just above the plasmon, is looked for only where the plasmon lies under 5 eV.", "At 633 nm, by axis, ε is 6.0 + 22i across c and −2.6 + 21i along c. Depending on the polarisation, it reflects 52% across c and 57% along c, a contrast of 5 points.", "Between 0.5 and 5 eV, a small sphere of it in water absorbs with its most prominent peak at 4.60 eV, where its cross-section for each volume is 58 μm² per μm³ and ε is −0.86 + 6.1i for the polarisation that absorbs most. The sphere's plasmon needs ε₁ near −3.5 and a small ε₂.", "From 1.68 eV to 2.30 eV, ε₁ is negative for one polarisation and positive for another, and that is the widest of several such stretches. But to count as hyperbolic it has to be larger in size than ε₂ in both, and no such range is 0.05 eV wide. Within that stretch it comes nearest at 1.88 eV, where ε is 7.2 + 22i across c and −3.3 + 23i along c.", "The remaining notes are on the crystal's structure and ground state.", "The ground state's moments on uranium are the spins alone, without the orbital moments that spin–orbit coupling brings. The real moments on uranium, and their order, may be quite different, and in many such metals they vanish."]}, "run_times": {"this_property": ["r²SCAN single point with independent-particle optics (8 atoms, 968 k-points, 64 empty bands, spin-polarised): 42 min on 4 vCPUs (AMD EPYC)."]}}